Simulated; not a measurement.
{"formula": "Al2O3", "space_group": "R-3c", "property": "sound speeds, the Debye temperature, and rough estimates of the thermal conductivity", "method": {"name": "Christoffel's equation for sound, starting from the crystal as relaxed in vdW-DF-cx", "program": "VASP 6.6.1", "run_in": "vdW-DF-cx", "by_quantity": ["Debye temperature, longitudinal speed of sound, transverse speed of sound: vdW-DF-cx, from the elastic constants"], "in_general": "The elastic constants, from strained cells in the ground state's own method, give the speeds and the Debye temperature. Cahill's model gives the conductivity of a glass, and Slack's formula a rough one for the crystal, with no scattering calculated and the anharmonicity guessed from Poisson's ratio. In our test on 51 measured crystals, with r²SCAN's elastic constants, Slack's was typically off by a factor of 2.6, either way. The ground state's own program gives the stresses. Our own scripts fit the elastic constants to them, and apply the published formulas."}, "values": {"longitudinal_sound_speed_of_a_polycrystal_in_km/s": 10.67, "shear_sound_speed_of_a_polycrystal_in_km/s": 6.27, "Debye_mean_of_the_sound_speeds_in_km/s": 6.94, "highest_sound_speed_in_any_direction_in_km/s": 11.02, "lowest_sound_speed_in_any_direction_in_km/s": 5.75, "acoustic_impedance_of_a_polycrystal_in_MRayl": 41.9, "Debye_temperature_from_the_elastic_constants_in_K": 1008, "least_lattice_thermal_conductivity_at_300_K_by_Cahill's_model_in_W/(m_K)": 1.78, "lattice_thermal_conductivity_at_300_K_by_Slack's_formula_in_W/(m_K)": 48.1}, "structure": {"cell": {"a": 4.786, "c": 13.041}, "sites": [["Al", "12c", 0, 0, 0.1478], ["O", "18e", 0.306, 0, 0.25]], "relaxed_in": "vdW-DF-cx", "starting_structure": "a measured one from the Crystallography Open Database"}, "notes_on_the_results": {"notes": ["Sound, from the elastic constants by VASP's vdW-DF-cx: in a polycrystal 10.67 km/s lengthwise and 6.27 in shear, from a bulk modulus of 241 GPa, a shear modulus of 154 GPa and a density of 3.93 g/cm³. Its acoustic impedance is 41.9 MRayl.", "The three waves' speeds in km/s are 10.91, 6.58 and 5.75 along a; 10.88, 6.04 and 6.04 along c. Over all directions they range from 5.75 to 11.02.", "Debye temperature: 1008 K, from a mean speed of 6.94 km/s, which is over the single crystal's directions and weights the slowest waves most.", "Cahill's model gives 1.78 W/(m K) at 300 K for the conductivity that its lattice would have as a glass, which is roughly the least that it could have.", "Slack's formula gives 48 W/(m K) at 300 K, for 10 atoms in the primitive cell and a Grüneisen parameter of 1.44, which is only guessed from Poisson's ratio, 0.24. No scattering of phonons was calculated."]}, "run_times": {"this_calculation": ["The learned potential PET-OMat, finite-difference Hessian to precondition DFT's relaxation, 4 runs (10 atoms): 9 to 10 s each on 4 vCPUs (AMD EPYC), summing to 38 s.", "VASP, vdW-DF-cx relaxation in a fixed cell for the elastic constants, 4 runs (10 atoms, 6×6×6 k-mesh): from 91 s to 2.0 min (both of those: 2 steps) on 16 vCPUs, summing to 6.8 min.", "Together these used 1.9 vCPU-hours."]}}